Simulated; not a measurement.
{"formula": "NiRu3Sb12", "space_group": "R-3", "property": "Bader charges", "method": {"name": "r²SCAN+rVV10, with Bader's analysis of the density", "program": "our DFT code", "known_error": "In our tests on over 100 crystals, our DFT code's and VASP's mean charges of an element differed by 0.01 e in the median, and by about 0.3 e at most, in perchlorates, where our DFT code's match a calculation with all the electrons."}, "notes": ["Sites are numbered by element in the order of the structure's list, and are given only where an element's atoms differ by 0.05 e or more.", "A Bader charge is not an oxidation state: in a salt it's usually smaller, and in an alloy it also counts how the atoms share the space.", "Our own script averages the atoms' charges, and gives any maximum of the density on a bond between two like atoms of a non-metal or metalloid to those atoms.", "Electrons between the atoms, as in an electride, count as an atom's unless the density has a maximum there.", "The values leave out spin–orbit coupling."], "structure": {"cell": {"a": 13.046, "c": 8.026}, "sites": [["Ni", "3a", 0, 0, 0], ["Ru", "9e", 0.5, 0, 0], ["Sb", "18f", 0.0093, 0.1728, 0.8316], ["Sb", "18f", 0.0552, 0.6055, 0.289]], "relaxed_in": "r²SCAN+rVV10", "starting_structure": "a calculated one, made by putting other elements into a structure from the Materials Project or the Crystallography Open Database and relaxing it with the learned potential PET-OMat"}, "values": {"mean_charges_e": {"Ni": -0.27, "Ru": -0.52, "Sb": 0.15}, "charges_of_unlike_sites_e": {"Sb1": 0.12, "Sb2": 0.19}, "mean_basin_volumes_Å3": {"Ni": 14.5, "Ru": 19.6, "Sb": 26.5}}, "ground_state": {"method": "r²SCAN+rVV10", "program": "our DFT code", "energy_above_hull_meV_per_atom": 37, "magnetic_order": "none"}, "run_times": {"this_property": ["Our DFT code, r²SCAN+rVV10 single point with Bader charges (16 atoms, 224 k-points): 19 s on 16 vCPUs (AMD EPYC)."]}}